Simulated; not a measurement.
{"formula": "Ba5InAl5", "space_group": "P-6m2", "property": "magnetic ground state among collinear orders", "method": {"name": "r²SCAN", "program": "dft", "known_error": "On metals with no moment on V to Ni or in an f shell in our tests, it told rightly whether a magnet has a net moment or is an antiferromagnet in 4 of 7, gave moments to 7 of 18 that have no magnetic order, and made weak magnets' moments several times too large. Its competing phases and elements may have used one too. Put on one zero, their energies agreed within 0.13 meV per atom in nine of ten, but about one magnetic run in fifty ended in another state."}, "notes": ["The moments are spins alone, and a site's is that within a sphere whose radius is about 0.4 of its atom's shortest bond.", "A label such as Ba1 counts that element's sites, in the structure's order.", "r²SCAN can give a metal moments that are too large, or that the real one lacks, and can choose the wrong order."], "caution": "Some of these results are doubtful; see the notes after them.", "values": {"magnetic_order": "ferromagnetic", "kind_of_order_is_decided_in_this_method": false, "net_moment_μB_per_formula_unit": 0.86, "magnetisation_T": 0.028, "site_moments_μB": {"Ba1": 0.07, "In": 0.24}, "spin_polarisation_at_fermi_level_percent": -11, "list_of_orders": [{"order": "parallel spins", "energy_meV_per_magnetic_atom": 0}, {"order": "spins opposed in all of the In–In pairs at 11.38 Å", "energy_meV_per_magnetic_atom": 3.7}, {"order": "no moments", "energy_meV_per_magnetic_atom": 26}]}, "structure": {"cell": {"a": 6.073, "c": 11.383}, "sites": [["Ba", "1a", 0, 0, 0], ["Ba", "2h", "1/3", "2/3", 0.3321], ["Ba", "2i", "2/3", "1/3", 0.2066], ["In", "1c", "1/3", "2/3", 0], ["Al", "2g", 0, 0, 0.326], ["Al", "3k", 0.8229, 0.1771, 0.5]], "relaxed_in": "r²SCAN", "starting_structure": "a calculated one, made by putting other elements into a structure from the Materials Project or the Crystallography Open Database and relaxing it with the learned potential PET-OMat"}, "ground_state": {"method": "r²SCAN", "program": "dft", "energy_above_hull_meV_per_atom": 0}, "notes_on_the_results": {"notes": ["By their coarse meshes of k-points, the list's energies can be several meV off.", "The polarisation is averaged over about 0.1 eV, and is negative since it favours the minority spin.", "The magnetic order is undecided, since the lowest states are too close to rank with confidence. One of them has opposed spins and no net moment, and the values are for another.", "This is the lowest state found from five collinear starts. The list's distances and energies, per In, are from rougher runs with fewer k-points, on the structure relaxed from parallel spins. With the full k-points, and relaxed only where that promised a gain, the best other state lies 2.8 meV per In higher. Most of the moment lies outside the spheres of the atoms that count as magnetic, so these energies aren't couplings between those atoms' spins."]}}